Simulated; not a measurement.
{"formula": "Mn2ZnAs2", "space_group": "C2", "property": "the paramagnet's gap, local moments and mass enhancement, from its d electrons' repulsion", "method": {"name": "DFT+DMFT, starting from the crystal as relaxed in r²SCAN", "program": "w2dynamics 1.1.5; Quantum ESPRESSO 7.5; TRIQS 4.0.2", "settings": {"double_counting": "following", "bands": "pbesol", "kelvin": 600, "anion_u": true}, "run_in": "PBEsol+DMFT at 600 K", "by_quantity": ["band gap: PBEsol+DMFT at 600 K, paramagnetic"], "in_general": "Dynamical mean-field theory solves open d shells' density–density repulsion by quantum Monte Carlo, without magnetic order, spin–orbit coupling or correlations between atoms. It starts from DFT, with a fixed U lowering anions' p levels. U is from linear response (±0.5 eV), and J 70% of the atom's. Gaps are mostly within 1 eV of measurement (Fe₂O₃'s is nearly doubled), γ within about threefold. Some Mott insulators stay metallic. This calculation starts from PBEsol's bands. In our tests its gaps on r²SCAN's and PBEsol's bands differed by up to about 0.8 eV, either way. On r²SCAN's its γ was lower in 9 of 10 metals, typically by 15%, and so further below measurement in 8. On r²SCAN's bands over a third of the high-spin oxides of Mn, Fe and Co didn't settle, and so got no values. On PBEsol's, the fluoride MnF₂'s gap is 2 to 4 eV too narrow. Quantum ESPRESSO gives the bands and U. TRIQS gives the orbitals and lattice sums, and w2dynamics the Monte Carlo, which TRIQS repeats. Our own scripts run the loop, fit the self-energy, and derive gaps, masses and γ.", "caveats": ["A broad band may give none, though it holds many states. The gap is found from a self-energy that is continued from imaginary frequencies, so gaps that differ by under about 0.4 eV may differ only by noise.", "Hund's coupling, the double counting and the use of a U on anions were chosen here to suit measured gaps, masses and heat capacities, perhaps including this crystal's.", "This follows a structure of 1991, with all the Zn in octahedra. The real crystal may have Zn and Mn mixed."]}, "notes": ["DFT+DMFT of the paramagnet at 600 K, by w2dynamics and TRIQS on Quantum ESPRESSO's PBEsol bands without spin. The p levels are lowered by a fixed U, from linear response in other compounds: 2 eV on As. The d shells have U from linear response and J at 70% of the free atom's: 5.8 and 0.76 eV for Mn."], "values": {"paramagnet's_state_by_DMFT_(insulator_semimetal_bad_metal_damped_metal_or_Fermi_liquid)": "insulator", "paramagnet's_gap_by_DMFT_in_eV": 0.6, "magnetic_ions'_share_of_the_states_at_the_poorer_edge_of_the_gap_by_DMFT_taken_as_0_if_there_is_no_gap_or_a_wide_band_sets_it_in_%": 28, "mass_enhancement_by_DMFT": null, "electronic_heat_capacity_coefficient_γ_by_DMFT_per_formula_unit_in_mJ/(mol_K²)": null, "paramagnet's_largest_lasting_local_moment_along_one_axis_by_DMFT_in_μB": 4.6, "largest_instantaneous_local_moment_along_one_axis_by_DMFT_in_μB": 4.6}, "structure": {"cell": {"a": 6.626, "b": 4.449, "c": 6.719, "beta": 100.05}, "sites": [["Mn", "4c", 0.1672, 0, 0.3729], ["Zn", "2a", 0, 0.2421, 0], ["As", "4c", 0.2207, 0.013, 0.7603]], "relaxed_in": "r²SCAN", "starting_structure": "a calculated one from the Materials Project"}, "notes_on_the_results": {"notes": ["The paramagnet is an insulator, with a gap of 0.6 eV, where the bands have none. In their nearest 0.5 eV, the main bodies of states are 28% Mn d on the filled side and 39% Mn d on the empty one. They begin 0.2 eV further apart than the gap's edges, so the few states that set it may be of another kind.", "Mn's d shell holds 5.22 electrons with its share of the bonds (5.98 in the bands), and that number fluctuates by ±0.56. Electrons in each orbital, lowest level first (x lies along a, and z at right angles to a and b): mixed 1.05; mixed 1.05; mixed 1.03; dxy 1.04; mixed 1.05.", "Mn's moment is 4.60 μB at any instant, as a root mean square along one axis, and 4.55 μB of that lasts rather than being screened. Its d states peak at about −2.4 and +1.8 eV from the middle of the gap. Peaks that lie over 1 eV away are rough, and may merge. A broad band may give none, though it holds many states. The gap is found from a self-energy that is continued from imaginary frequencies, so gaps that differ by under about 0.4 eV may differ only by noise."], "on_the_method": {"caveats": ["In their nearest 0.5 eV, the main bodies of states are 28% Mn d on the filled side and 39% Mn d on the empty one. They begin 0.2 eV further apart than the gap's edges, so the few states that set it may be of another kind."]}}, "run_times": {"this_calculation": ["Quantum ESPRESSO, DFPT@PBEsol linear-response Hubbard U with its ground state (5 atoms, 1 perturbed atom, coarse k- and q-meshes): 2.5 min on 16 vCPUs (Intel Xeon)."]}}